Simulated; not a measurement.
{"formula": "(C12H14N2)Cl2", "space_group": "P-1", "property": "electric field gradients and quadrupole couplings", "method": {"name": "r²SCAN+rVV10", "program": "dft", "known_error": "In our tests on 74 crystals, 83 quadrupole couplings of various elements lay typically 10% from the measured ones, and within 25% four times in five, though small ones can be far off."}, "notes": ["The gradients are for atoms at rest. Vzz is the tensor's principal value of largest size. A coupling is the size of eQVzz/h, for the isotope's tabulated quadrupole moment Q (Stone, IAEA, INDC(NDS)-0833, 2021). A site's number counts its element's sites in the structure's order.", "Our tests had no ²H, and no ¹⁴N in a molecule. Where water or a CH₃, NH₃ or NH₄ group turns, a measured coupling is an average, and can be far smaller.", "The remaining notes are on the crystal's structure and ground state.", "In a crystal of molecules, the gap in r²SCAN+rVV10 was typically 35 to 45% narrower than by G₀W₀ in our tests."], "structure": {"cell": {"a": 5.078, "b": 7.188, "c": 8.353, "alpha": 94.29, "beta": 102.86, "gamma": 98.97}, "sites": [["C", "2i", 0.0192, 0.4273, 0.0565], ["C", "2i", 0.0488, 0.7255, 0.7037], ["C", "2i", 0.0963, 0.5858, 0.8082], ["C", "2i", 0.1174, 0.1468, 0.2603], ["C", "2i", 0.1711, 0.7403, 0.5584], ["C", "2i", 0.2266, 0.1635, 0.1247], ["H", "2i", 0.0099, 0.7411, 0.4471], ["H", "2i", 0.1616, 0.035, 0.3364], ["H", "2i", 0.2243, 0.4858, 0.781], ["H", "2i", 0.2669, 0.2958, 0.925], ["H", "2i", 0.2836, 0.6263, 0.5403], ["H", "2i", 0.311, 0.8763, 0.5751], ["H", "2i", 0.3557, 0.0685, 0.0899], ["N", "2i", 0.1765, 0.3, 0.0272], ["Cl", "2i", 0.4705, 0.2214, 0.7612]], "relaxed_in": "r²SCAN+rVV10", "starting_structure": "a measured one from the Crystallography Open Database"}, "values": {"sites": {"C1": {"Vzz_1e21_V_per_m2": -2.59, "asymmetry": 0.63}, "C2": {"Vzz_1e21_V_per_m2": 4.61, "asymmetry": 0.02}, "C3": {"Vzz_1e21_V_per_m2": 2.83, "asymmetry": 0.33}, "C4": {"Vzz_1e21_V_per_m2": 3.11, "asymmetry": 0.14}, "C5": {"Vzz_1e21_V_per_m2": 1.1, "asymmetry": 0.13}, "C6": {"Vzz_1e21_V_per_m2": -3.52, "asymmetry": 0.79}, "H1": {"Vzz_1e21_V_per_m2": 2.66, "asymmetry": 0.02, "isotope": "2H", "quadrupole_coupling_size_MHz": 0.184, "highest_NQR_line_MHz": 0.139}, "H2": {"Vzz_1e21_V_per_m2": 2.85, "asymmetry": 0.05, "isotope": "2H", "quadrupole_coupling_size_MHz": 0.197, "highest_NQR_line_MHz": 0.15}, "H3": {"Vzz_1e21_V_per_m2": 2.6, "asymmetry": 0.11, "isotope": "2H", "quadrupole_coupling_size_MHz": 0.179, "highest_NQR_line_MHz": 0.14}, "H4": {"Vzz_1e21_V_per_m2": 2.12, "asymmetry": 0.2, "isotope": "2H", "quadrupole_coupling_size_MHz": 0.147, "highest_NQR_line_MHz": 0.117}, "H5": {"Vzz_1e21_V_per_m2": 2.81, "asymmetry": 0.03, "isotope": "2H", "quadrupole_coupling_size_MHz": 0.194, "highest_NQR_line_MHz": 0.147}, "H6": {"Vzz_1e21_V_per_m2": 2.68, "asymmetry": 0.01, "isotope": "2H", "quadrupole_coupling_size_MHz": 0.185, "highest_NQR_line_MHz": 0.14}, "H7": {"Vzz_1e21_V_per_m2": 2.72, "asymmetry": 0.05, "isotope": "2H", "quadrupole_coupling_size_MHz": 0.188, "highest_NQR_line_MHz": 0.143}, "N": {"Vzz_1e21_V_per_m2": 2.69, "asymmetry": 0.13, "isotope": "14N", "quadrupole_coupling_size_MHz": 1.33, "highest_NQR_line_MHz": 1.04}, "Cl": {"Vzz_1e21_V_per_m2": 3.05, "asymmetry": 0.12, "Vzz_axis": "towards a neighbouring H", "isotope": "35Cl", "quadrupole_coupling_size_MHz": 6.03, "highest_NQR_line_MHz": 3.02}}}, "ground_state": {"method": "r²SCAN+rVV10", "program": "dft", "energy_above_hull_meV_per_atom": 174, "magnetic_order": "none"}, "notes_on_the_results": {"notes": ["By Löwdin's projections, Cl's p orbital along the axis of Vzz holds 1.85 electrons, and the two across it 1.93 each on average. These counts move charge from anions to cations, so they compare only between sites with like neighbours, and to about 0.03 electron. In our tests an imbalance of under 0.2 electron followed the gradient poorly.", "The remaining notes are on the crystal's structure and ground state.", "Its volume ends 6% smaller than in the measured structure from which it began. The calculation leaves out thermal and zero-point expansion.", "Another structure of this formula, a measured one (COD 1556810) in space group P-1 too, made of separate Cl and C₁₂H₁₄N₂ groups whose atoms are bonded differently, lies 23 meV per atom below the crystal."]}, "run_times": {"this_property": ["r²SCAN+rVV10 single point with electric field gradients (30 atoms, 162 k-points): 12 s on 16 vCPUs (AMD EPYC).", "r²SCAN+rVV10 single point (30 atoms, 162 k-points): 18 s on 16 vCPUs (AMD EPYC).", "Together these used 8.0 vCPU-minutes."]}}